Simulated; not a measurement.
{"formula": "Sr2V3O9", "space_group": "P2_1/c", "property": "electronic permittivity and Born charges", "method": {"name": "HSE06 perturbation theory, with the ions held, on the structure from r²SCAN+U (U = 1 eV on V), in its magnetic order", "program": "dft", "known_error": "In our tests of HSE06 on 15 magnetic insulators, beside four in which it gave no value or didn't finish, the electronic permittivity was typically 6% from the measured one, and no crystal's mean error was much over 10%, except in two compounds of Eu, whose values were 20 and 51% too high."}, "notes": ["The indices and the reflectance, at normal incidence, hold well below the gap and above the vibrations, and the polarisability is by Clausius and Mossotti's relation. A single permittivity is a mean over directions, and the single index and the reflectance follow from the mean electronic permittivity. The principal indices are listed lowest first, and the birefringence is their spread.", "Tensors have x along a and y in the plane of a and b, and a Born tensor is that of the atom at its site's listed position, with a row for each direction of the field. An element's sites are numbered in the structure's order.", "The structure's stability wasn't tested in HSE06.", "The remaining notes are on the crystal's structure and ground state.", "r²SCAN+U can choose the wrong magnetic order, or give one to a crystal that really has none.", "A U can give moments to a compound with one d electron that really has none, as it does the metal SrVO₃, and VO₂, whose ions really pair."], "values": {"electronic_permittivity": 3.86, "refractive_index": 1.96, "principal_refractive_indices": [1.936, 1.978, 1.978], "birefringence": 0.042, "reflectance_below_the_gap": 0.106, "electronic_polarisability_Å3_per_formula_unit": 21.6, "electronic_permittivity_tensor": [[3.81, 0, 0.08], [0, 3.91, 0], [0.08, 0, 3.85]], "born_charges_e": [{"site": "Sr1", "mean": 2.62, "tensor": [[2.73, 0.01, -0.3], [-0.01, 2.74, -0.01], [-0.11, 0.01, 2.39]]}, {"site": "Sr2", "mean": 2.89, "tensor": [[2.71, -0.06, 0.43], [0.02, 3.14, 0], [0.02, 0.2, 2.83]]}, {"site": "V1", "mean": 3.93, "tensor": [[3.54, 0.02, -0.24], [-0.02, 4.34, 0.06], [-0.23, -0.03, 3.91]]}, {"site": "V2", "mean": 4.93, "tensor": [[4.82, 0.63, -0.58], [0.66, 4.51, -0.34], [0.49, -0.12, 5.47]]}, {"site": "V3", "mean": 3.97, "tensor": [[4.22, -0.03, 1.02], [0.02, 4.0, 0.06], [0.19, 0.13, 3.69]]}, {"site": "O1", "mean": -2.14, "tensor": [[-2.86, 1.18, -1.27], [1.0, -1.73, 0.73], [-1.19, 0.85, -1.83]]}, {"site": "O2", "mean": -1.8, "tensor": [[-1.48, -0.57, -0.59], [-0.72, -2.04, -0.94], [-0.72, -0.84, -1.89]]}, {"site": "O3", "mean": -1.87, "tensor": [[-2.04, -0.85, 0.53], [-1.06, -1.91, 0.57], [0.6, 0.59, -1.65]]}, {"site": "O4", "mean": -2.21, "tensor": [[-1.88, 0.6, 0.63], [0.67, -2.98, -1.09], [0.57, -1.1, -1.77]]}, {"site": "O5", "mean": -2.21, "tensor": [[-1.62, 0.11, 1.1], [0.05, -1.47, -0.23], [1.12, -0.41, -3.53]]}, {"site": "O6", "mean": -2.23, "tensor": [[-1.94, -0.72, 0.71], [-0.76, -2.74, 1.24], [0.64, 1.32, -2.01]]}, {"site": "O7", "mean": -1.9, "tensor": [[-2.15, 0.86, 0.54], [1.08, -1.89, -0.56], [0.74, -0.58, -1.67]]}, {"site": "O8", "mean": -1.8, "tensor": [[-1.41, 0.53, -0.54], [0.68, -2.06, 0.94], [-0.72, 0.89, -1.92]]}, {"site": "O9", "mean": -2.19, "tensor": [[-2.63, -1.25, -1.44], [-1.12, -1.9, -0.92], [-1.41, -1.02, -2.03]]}]}, "structure": {"cell": {"a": 6.96, "b": 16.252, "c": 7.291, "beta": 116.02}, "sites": [["Sr", "4e", 0.2479, 0.1254, 0.5004], ["Sr", "4e", 0.2497, 0.5483, 0.4968], ["V", "4e", 0.2492, 0.579, 0.9988], ["V", "4e", 0.25, 0.7445, 0.717], ["V", "4e", 0.2511, 0.1601, 0.0014], ["O", "4e", 0.0527, 0.2232, 0.8328], ["O", "4e", 0.0537, 0.5192, 0.8362], ["O", "4e", 0.1419, 0.0973, 0.1154], ["O", "4e", 0.1546, 0.6403, 0.1405], ["O", "4e", 0.2427, 0.7126, 0.4993], ["O", "4e", 0.3492, 0.6384, 0.8587], ["O", "4e", 0.3638, 0.0989, 0.8878], ["O", "4e", 0.4399, 0.518, 0.1626], ["O", "4e", 0.444, 0.2257, 0.1688]], "relaxed_in": "r²SCAN+U (U = 1 eV on V)", "starting_structure": "a calculated one from the Alexandria database"}, "ground_state": {"method": "r²SCAN+U", "program": "dft", "energy_above_hull_meV_per_atom": 0, "magnetic_order": "antiferromagnetic"}, "run_times": {"this_property": ["HSE06 single point (112 atoms, 4 k-points, spin-polarised): 49 min on 32 vCPUs (Intel Xeon).", "HSE06 DFPT permittivity and Born charges with their ground state (112 atoms, 4 k-points, further k-points of its own for the field's response, spin-polarised): 83 min on 32 vCPUs (Intel Xeon).", "Together these used 70 vCPU-hours."]}}